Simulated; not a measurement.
{"formula": "WFeSi", "space_group": "F-43m", "property": "orbital make-up of the electronic states", "method": {"name": "r²SCAN, with Löwdin's projections of the states", "program": "our DFT code", "known_error": "In our tests on 61 crystals, our DFT code and VASP agreed within 0.05 eV on a centre and 1 point on a share nine times in ten, but another choice of orbitals often changes a share by 10 to 60% of itself, and typically moves a centre by 0.1 eV, or by 0.3 for an early metal's d and 0.7 for a metal's p."}, "notes": ["Our DFT code projects the states on free atoms' orbitals, made orthogonal by Löwdin's method, and our own script averages over energy, so counts and shares are approximate.", "A shell's centre is the mean energy of the middle 80% of its filled states, over all its element's atoms, and its marks are the means around their 10% and 90% points. Its count includes its share of the bonds, so a formally empty shell has one too.", "Energies are from the valence-band top, and states are counted down to −12 eV, or −17 for W 5d and Si 3p. A shell may have gaps between its marks, so its centre is a mean and needn't be a level. Weight in a distant band can pull a mark far out, and the centre too.", "The shares of the highest filled and the lowest empty state are means over any states that are degenerate with them. Those within 0.3 eV can differ, since a flatter band nearby can outweigh that state.", "The rest of the states lies in shells that aren't named, such as most elements' outer s, or in no orbital, as between the atoms. Most metals' empty p shells aren't projected on, so their neighbours' counts and shares take in part of that weight.", "These states are calculated without spin–orbit coupling, which would split W 5d.", "The remaining notes are on the crystal's structure and ground state.", "r²SCAN puts the magnetic metals Cr, Fe and Co too low in energy beside many of their compounds, so one that has been made can seem unstable, most of all where that element is among its competing phases.", "In an intermetallic compound, boride, carbide or silicide of a transition metal, the gap in r²SCAN can be too wide as well as too narrow."], "structure": {"cell": {"a": 5.512}, "sites": [["W", "4a", 0, 0, 0], ["Fe", "4c", 0.25, 0.25, 0.25], ["Si", "4b", 0.5, 0.5, 0.5]], "relaxed_in": "r²SCAN", "starting_structure": "a calculated one from the Materials Project"}, "values": {"filled_shells": {"W 5d": {"electrons_per_atom": 4.9, "centre_eV": -2.65, "lower_mark_eV": -5.7, "upper_mark_eV": -1.0}, "Fe 3d": {"electrons_per_atom": 7.0, "centre_eV": -1.92, "lower_mark_eV": -4.1, "upper_mark_eV": -0.6}, "Si 3p": {"electrons_per_atom": 3.0, "centre_eV": -3.5, "lower_mark_eV": -5.6, "upper_mark_eV": -0.9}}, "shares_within_0.3_eV_of_the_valence_band_top_percent": {"Fe 3d": 62, "W 5d": 18, "Si 3p": 12, "the rest": 8}, "shares_within_0.3_eV_of_the_conduction_band_bottom_percent": {"W 5d": 85, "Si 3p": 7, "Fe 3d": 5, "the rest": 3}, "shares_of_the_highest_filled_state_percent": {"Fe 3d": 67, "W 5d": 18, "Si 3p": 7, "the rest": 8}, "shares_of_the_lowest_empty_state_percent": {"W 5d": 97, "the rest": 3}}, "ground_state": {"method": "r²SCAN", "program": "our DFT code", "energy_above_hull_meV_per_atom": 97, "magnetic_order": "none"}, "notes_on_the_results": {"notes": ["The remaining notes are on the crystal's structure and ground state.", "The crystal lies 97 meV per atom above another structure of this formula, one from our own calculations in space group Cmcm."]}, "run_times": {"this_property": ["Our DFT code, r²SCAN single point with density of states (3 atoms, 9×9×9 k-mesh, 17×17×17 k-mesh for the density of states): 7 s on 4 vCPUs (AMD EPYC)."]}}